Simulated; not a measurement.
{"formula": "Ca3PtZn3", "space_group": "C2/m", "property": "relaxed structure and formation energy", "method": {"name": "r²SCAN", "program": "our DFT code", "known_error": "On alloys and other crystals with few anions or none in our tests, it missed measured formation enthalpies by 0.05 eV per atom and volumes by 1.5% on average."}, "notes": ["A learned potential took the relaxation's first steps, and DFT finished it. No distortion of lower symmetry was looked for, except any that an order of spins or orbitals brings, so the crystal may be unstable against one.", "The values with spin–orbit coupling rest on a further run, with no atom moved. All the others leave it out. In our tests on six compounds, our DFT code and VASP differed by 0.01 eV per atom on average in the coupling's effect on the formation energy.", "The hull is built from a list of measured and predicted phases of these elements, in the same method. Most of those were relaxed by a learned potential and then loosely by DFT, which in a few left the potential's cell as it was.", "In our tests the cohesive energies of 22 transition metals missed by 0.4 eV per atom on average, and a compound carries its elements' errors in proportion.", "The states at the Fermi level are averaged over about 0.1 eV.", "A label such as Ca1 counts that element's sites, in the structure's order.", "The formation energy is relative to fcc Ca, fcc Pt and hcp Zn.", "Our list of phases has no other structure of this formula, so none was compared."], "values": {"formation_energy_eV_per_atom": -0.508, "energy_above_hull_meV_per_atom": 34, "cohesive_energy_eV_per_atom": 2.84, "band_gap_eV": 0.0, "states_at_fermi_level_per_eV_per_atom": 0.54, "unenhanced_sommerfeld_coefficient_mJ_per_K2_per_mol_of_atoms": 1.28, "density_g_per_cm3": 5.16, "volume_Å3_per_atom": 23.52, "magnetic_order": "none", "formation_energy_with_spin_orbit_eV_per_atom": -0.497, "band_gap_with_spin_orbit_eV": 0.0, "states_at_fermi_level_with_spin_orbit_per_eV_per_atom": 0.56, "dimensions_of_bonding": 3, "is_polar": false, "nearest_neighbours_Å": {"Zn–Zn": 2.54, "Pt–Zn": 2.55, "Ca–Zn": 3.03, "Ca–Pt": 3.06}, "neighbours": {"Ca1": "3 Pt (2 at 3.09 and 1 at 3.13 Å), 7 Zn at 3.11 to 3.35 Å and 4 Ca (1 at 3.61, 1 at 3.73 and 2 at 3.77 Å) [1 more Pt at 3.69 Å]", "Ca2": "7 Zn at 3.07 to 3.23 Å and 6 Ca at 3.83 to 3.96 Å", "Ca3": "6 Zn at 3.03 to 3.33 Å, 2 Pt at 3.06 Å and 6 Ca at 3.73 to 3.96 Å", "Pt": "4 Zn (1 at 2.55, 2 at 2.56 and 1 at 2.64 Å) and 5 Ca (2 at 3.06, 2 at 3.09 and 1 at 3.13 Å)", "Zn1": "3 Pt (2 at 2.56 and 1 at 2.64 Å), 6 Ca (2 at 3.11, 2 at 3.23 and 2 at 3.35 Å) and 3 Zn (2 at 3.24 and 1 at 3.31 Å)", "Zn2": "2 Zn at 2.54 and 2.60 Å (121° apart) and 7 Ca at 3.07 to 3.33 Å", "Zn3": "1 Zn at 2.54 Å, 1 Pt at 2.55 Å (Zn–Zn–Pt 120°) and 7 Ca (2 at 3.03, 3 at 3.22 and 2 at 3.23 Å)"}, "lowest_mixture_of_other_formulas": [{"formula": "Ca2PtZn", "space_group": "P2_1/m", "share_of_atoms": 0.571, "formation_energy_eV_per_atom": -0.71, "structure_is_from": "OQMD"}, {"formula": "CaZn2", "space_group": "Imma", "share_of_atoms": 0.429, "formation_energy_eV_per_atom": -0.318, "structure_is_from": "the Materials Project"}], "energy_above_that_mixture_meV_per_atom": 34}, "structure": {"cell": {"a": 10.751, "b": 4.238, "c": 15.114, "beta": 106.97}, "sites": [["Ca", "4i", 0.0256, 0, 0.3872], ["Ca", "4i", 0.1113, 0, 0.9216], ["Ca", "4i", 0.2518, 0, 0.2412], ["Pt", "4i", 0.2679, 0, 0.6179], ["Zn", "4i", 0.3393, 0, 0.4648], ["Zn", "4i", 0.4054, 0, 0.9231], ["Zn", "4i", 0.4533, 0, 0.7681]], "relaxed_in": "r²SCAN", "before_relaxation": {"source": "a calculated one from the Alexandria database", "space_group": "C2/m", "cell": {"a": 10.917, "b": 4.181, "c": 15.333, "beta": 106.25}, "sites": [["Ca", "4i", 0.0211, 0, 0.3859], ["Ca", "4i", 0.1131, 0, 0.9219], ["Ca", "4i", 0.2479, 0, 0.2404], ["Pt", "4i", 0.2733, 0, 0.622], ["Zn", "4i", 0.3376, 0, 0.4655], ["Zn", "4i", 0.4028, 0, 0.9232], ["Zn", "4i", 0.4618, 0, 0.7692]]}}, "notes_on_the_results": {"notes": ["No lower state came from starting with parallel spins."]}, "run_times": {"relaxation_and_ground_state": ["The learned potential PET-MAD, first guess at the structure, which DFT may not use (14 atoms): 12 s on 4 vCPUs (AMD EPYC).", "Our DFT code, r²SCAN single point, 2 runs (14 atoms): 17 s (120 k-points, light settings) and 1.8 min (36 k-points, spin-polarised) on 4 vCPUs (AMD EPYC).", "Our DFT code, r²SCAN single point, 3 runs (14 atoms): from 15 s to 36 s (both of those: 120 k-points, spin-polarised, light settings) on 16 vCPUs, summing to 83 s.", "Our DFT code, r²SCAN relaxation (14 atoms, 120 k-points, 6 steps): 36 s on 16 vCPUs (AMD EPYC).", "Our DFT code, r²SCAN single point with band energies (14 atoms, 144 k-points, bands at 236 k-points): 26 s on 16 vCPUs (AMD EPYC).", "Our DFT code, r²SCAN single point with density of states (14 atoms, 98 k-points, 784-point k-mesh for the density of states): 25 s on 16 vCPUs (Intel Xeon).", "Our DFT code, r²SCAN+SOC single point with density of states (14 atoms, 98 k-points, 784-point k-mesh for the density of states): 5.1 min on 16 vCPUs (AMD EPYC).", "Together these used 2.3 vCPU-hours."]}}